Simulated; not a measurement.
{"material": "amorphous Ba₀.₆Al₀.₄O₁.₂ on InGaAs₂", "family": "amorphous insulators on silicon, germanium and other cubic channels", "design": {"channel": "InGaAs2", "host": "Ba", "guest": "Al", "share": 0.4, "nitrogen": 0}, "what": "one periodic stack of amorphous Ba₀.₆Al₀.₄O₁.₂ and InGaAs₂(001), with two interfaces", "formula": "Al26Ba39Ga24In24As40O90", "method": "A stack is periodic, with two abrupt interfaces on InGaAs₂(001), and has no native oxide, interlayer, hydrogen or fixed charge. Both of the channel's faces end in Ga and In. The insulator has just enough extra anions to take the electrons of the faces' cut bonds. The channel is an unstrained, ordered cell of eight atoms, and not a random alloy. The insulator was melted and quenched between the faces by the learned potential PET-MAD, with every mass set to 25 u, under restraints that keep the channel whole, its back bonds free of anions, the anions apart and the film unpolarised. Then r²SCAN relaxed it for up to about eight steps at one k-point, with the channel's inner planes held, and lined up the two sides by the potentials at their atoms. The insulator's edges are medians over 6 cells of the glass alone, which PET-MAD quenched and r²SCAN relaxed. They are from PBE0 with 1/ε∞ of exact exchange, in one snapshot of PET-MAD's zero-point and 300 K vibrations. The channel's edges are HSE06's at r²SCAN's lattice, with the valence edge raised as spin–orbit coupling raises r²SCAN's. The code is our DFT code, but for the channel's lattice and spin–orbit shift and the glass's ε∞, which are VASP's.", "check_against_measurements": {"summary": "This method failed its check, against internal photoemission from one group on 12 channels and photoemission from seven groups on silicon. Between channels, a change in the insulator's conduction edge over the channel's valence edge was 0.68 eV off (root mean square), where 0.5 was allowed and predicting no change gives 0.70. A change of insulator was 0.69 eV off for electrons, against 0.64, and 0.87 for holes, against 0.92. Without silica, both were about twice as far off as predicting no change. Against internal photoemission, the conduction edges of insulators other than silica lay 0.5 eV too low on silicon, on average, and 0.5 eV too high on germanium. Barriers for holes were 0.7 eV too high on average, and Al₂O₃'s and HfO₂'s on silicon 0.9 to 2.3 eV too high. Nine of the alloy channels weren't compared, SiGe among them. The channel's gap, which the barrier for electrons subtracts, is unchecked, as are the density, the permittivity and the bonds.", "properties": {}}, "caveats": ["The potential feels no long-range field, and it sets where the ions near the interface end up, and so the interface's dipole. Melting eight pairs again in r²SCAN moved their mean barriers by up to 0.7 eV, and the standard errors leave that out.", "A stack has a gap if r²SCAN gives it over 0.3 eV at its one k-point. The others are averaged in, and the mean is unsound if they are the majority.", "By our own rule, a cell is partly crystallised if its cations' strongest Bragg peak is over half a perfect crystal's. Glassy ones have 0.15 to 0.4 of it, and some lie between.", "The hybrid's gaps of these glasses can miss those of real films by about 2 eV either way. Silica's is 9.9 eV against a measured 8.9 (Afanas'ev and Stesmans, 2000)."], "this_stack": {"electron_barrier_ev": 3.174, "hole_barrier_ev": 1.664, "r2scan_gap_at_one_k_point_ev": 1.274}, "mean_of_all_stacks": {"electron_barrier_ev": 2.666, "hole_barrier_ev": 2.172, "percent_with_a_gap": 100.0}, "partly_crystallised": false, "strongest_bragg_peak_of_the_cations": 0.144, "mean_atom_of_the_channel_faces": {"bonds_to_insulator_anions": 2.0, "bonds_to_insulator_cations": 0.062, "bonds_along_the_face": 0.0, "share_with_under_four_bonds": 0.0}, "largest_force_left_ev_angstrom": 0.164, "quench_ps": 13.8, "structure_from_learned_potential": {"lattice_angstrom": [[11.782, 0.0, 0.0], [0.0, 11.782, 0.0], [0.0, 0.0, 37.966]], "sites_fractional": [["Ga", 0.0272, 0.0143, 0.393], ["In", 0.2274, 0.2401, 0.3893], ["Ga", 0.0162, 0.51, 0.389], ["In", 0.2093, 0.7289, 0.3914], ["Ga", 0.5175, 0.0499, 0.3845], ["In", 0.7506, 0.2383, 0.397], ["Ga", 0.5278, 0.5081, 0.3931], ["In", 0.7504, 0.7403, 0.3788], ["As", 0.1166, 0.3778, 0.3485], ["As", 0.3843, 0.1481, 0.3474], ["As", 0.1097, 0.8739, 0.35], ["As", 0.3849, 0.6271, 0.3561], ["As", 0.6244, 0.3709, 0.3539], ["As", 0.8968, 0.1336, 0.3543], ["As", 0.6138, 0.8866, 0.3501], ["As", 0.8969, 0.6215, 0.3462], ["Ga", 0.0001, 0.2532, 0.3106], ["In", 0.2528, 0.0022, 0.3118], ["Ga", 0.0013, 0.7529, 0.3087], ["In", 0.2563, 0.5031, 0.3117], ["Ga", 0.5063, 0.2601, 0.3098], ["In", 0.76, 0.0085, 0.3122], ["Ga", 0.4989, 0.7523, 0.3118], ["In", 0.7501, 0.4975, 0.3111], ["As", 0.1151, 0.125, 0.2715], ["As", 0.385, 0.375, 0.2715], ["As", 0.1151, 0.625, 0.2715], ["As", 0.385, 0.875, 0.2715], ["As", 0.6151, 0.125, 0.2715], ["As", 0.885, 0.375, 0.2715], ["As", 0.6151, 0.625, 0.2715], ["As", 0.885, 0.875, 0.2715], ["Ga", 0.0, 0.0, 0.2327], ["In", 0.25, 0.25, 0.2327], ["Ga", 0.0, 0.5, 0.2327], ["In", 0.25, 0.75, 0.2327], ["Ga", 0.5, 0.0, 0.2327], ["In", 0.75, 0.25, 0.2327], ["Ga", 0.5, 0.5, 0.2327], ["In", 0.75, 0.75, 0.2327], ["As", 0.1151, 0.375, 0.194], ["As", 0.385, 0.125, 0.194], ["As", 0.1151, 0.875, 0.194], ["As", 0.385, 0.625, 0.194], ["As", 0.6151, 0.375, 0.194], ["As", 0.885, 0.125, 0.194], ["As", 0.6151, 0.875, 0.194], ["As", 0.885, 0.625, 0.194], ["Ga", 0.0, 0.25, 0.1552], ["In", 0.25, 0.0, 0.1552], ["Ga", 0.0, 0.75, 0.1552], ["In", 0.25, 0.5, 0.1552], ["Ga", 0.5, 0.25, 0.1552], ["In", 0.75, 0.0, 0.1552], ["Ga", 0.5, 0.75, 0.1552], ["In", 0.75, 0.5, 0.1552], ["As", 0.1151, 0.125, 0.1164], ["As", 0.385, 0.375, 0.1164], ["As", 0.1151, 0.625, 0.1164], ["As", 0.385, 0.875, 0.1164], ["As", 0.6151, 0.125, 0.1164], ["As", 0.885, 0.375, 0.1164], ["As", 0.6151, 0.625, 0.1164], ["As", 0.885, 0.875, 0.1164], ["Ga", 0.9948, 0.9987, 0.0734], ["In", 0.2539, 0.2437, 0.0757], ["Ga", 0.9988, 0.4963, 0.0772], ["In", 0.2455, 0.756, 0.0777], ["Ga", 0.4957, 0.0092, 0.0775], ["In", 0.7535, 0.2459, 0.075], ["Ga", 0.4992, 0.4995, 0.0818], ["In", 0.7632, 0.7433, 0.0788], ["As", 0.0949, 0.3529, 0.039], ["As", 0.4014, 0.1417, 0.0326], ["As", 0.1224, 0.8744, 0.033], ["As", 0.3801, 0.6143, 0.0453], ["As", 0.6147, 0.3948, 0.0404], ["As", 0.8697, 0.1159, 0.03], ["As", 0.6211, 0.875, 0.0455], ["As", 0.9044, 0.6337, 0.0356], ["Ga", 0.0128, 0.2168, 0.9912], ["In", 0.2603, 0.0107, 0.9984], ["Ga", 0.0528, 0.7178, 0.9923], ["In", 0.2344, 0.4883, 0.0114], ["Ga", 0.4805, 0.338, 0.9952], ["In", 0.707, 0.989, 0.994], ["Ga", 0.5053, 0.7422, 0.0142], ["In", 0.7292, 0.5474, 0.0057], ["O", 0.8541, 0.3724, 0.8182], ["O", 0.1566, 0.4128, 0.71], ["Al", 0.7869, 0.8771, 0.5452], ["O", 0.1888, 0.1775, 0.8954], ["O", 0.3477, 0.3986, 0.9767], ["Al", 0.8682, 0.3953, 0.9314], ["Ba", 0.2073, 0.5966, 0.6643], ["Al", 0.1343, 0.9787, 0.8235], ["Ba", 0.0665, 0.9525, 0.7308], ["O", 0.4538, 0.7269, 0.7957], ["Ba", 0.1384, 0.3879, 0.9106], ["Ba", 0.3572, 0.6215, 0.9432], ["Al", 0.9191, 0.6493, 0.7284], ["Al", 0.9896, 0.3512, 0.5362], ["Al", 0.7156, 0.6205, 0.4453], ["O", 0.9578, 0.0022, 0.4353], ["O", 0.8719, 0.0058, 0.71], ["Ba", 0.8762, 0.4681, 0.6282], ["O", 0.725, 0.1049, 0.8533], ["O", 0.4535, 0.2995, 0.6901], ["Al", 0.3299, 0.0232, 0.7888], ["O", 0.1297, 0.5975, 0.6033], ["Ba", 0.0484, 0.4072, 0.7884], ["O", 0.2192, 0.7935, 0.6984], ["Ba", 0.9821, 0.6511, 0.5548], ["O", 0.5755, 0.5126, 0.8164], ["Ba", 0.248, 0.1978, 0.556], ["Al", 0.0093, 0.4102, 0.7019], ["O", 0.0385, 0.2081, 0.5345], ["O", 0.5668, 0.0076, 0.9581], ["Al", 0.6635, 0.7386, 0.7304], ["O", 0.1334, 0.1273, 0.9774], ["O", 0.424, 0.6565, 0.6477], ["O", 0.8957, 0.8482, 0.5745], ["Ba", 0.5606, 0.2786, 0.6307], ["O", 0.767, 0.4615, 0.9604], ["Ba", 0.9833, 0.7926, 0.4572], ["Ba", 0.8141, 0.1982, 0.6928], ["Ba", 0.7078, 0.1235, 0.9145], ["O", 0.3318, 0.5358, 0.5611], ["O", 0.613, 0.609, 0.748], ["Ba", 0.279, 0.7969, 0.509], ["O", 0.7935, 0.2649, 0.4504], ["Ba", 0.1845, 0.2357, 0.6562], ["Ba", 0.0615, 0.68, 0.8736], ["O", 0.7846, 0.8422, 0.4985], ["Ba", 0.9318, 0.0981, 0.5819], ["Ba", 0.7987, 0.9893, 0.7748], ["Al", 0.4199, 0.4287, 0.542], ["O", 0.3952, 0.2497, 0.8645], ["Ba", 0.2411, 0.7019, 0.7617], ["O", 0.4985, 0.4725, 0.4397], ["Al", 0.3163, 0.9076, 0.7016], ["O", 0.3833, 0.1421, 0.7675], ["Ba", 0.6844, 0.3475, 0.5254], ["O", 0.7687, 0.504, 0.4666], ["O", 0.2254, 0.2985, 0.4393], ["O", 0.8999, 0.7058, 0.8317], ["O", 0.0967, 0.7025, 0.5063], ["O", 0.4143, 0.9888, 0.4148], ["O", 0.623, 0.1209, 0.4118], ["O", 0.5172, 0.3602, 0.5702], ["Al", 0.2792, 0.9861, 0.4338], ["O", 0.1015, 0.4459, 0.5466], ["O", 0.2391, 0.8403, 0.4348], ["O", 0.1737, 0.0717, 0.4105], ["O", 0.2153, 0.9205, 0.7878], ["O", 0.6531, 0.7931, 0.5487], ["O", 0.3389, 0.3479, 0.5128], ["O", 0.6075, 0.6664, 0.983], ["Ba", 0.5378, 0.5189, 0.6884], ["Al", 0.4914, 0.8574, 0.7755], ["O", 0.4065, 0.8252, 0.9882], ["Ba", 0.5241, 0.6418, 0.5844], ["Ba", 0.7674, 0.8833, 0.6598], ["O", 0.6894, 0.4255, 0.6532], ["O", 0.5079, 0.7884, 0.924], ["Al", 0.9733, 0.6707, 0.7937], ["O", 0.6761, 0.1667, 0.7566], ["Al", 0.2529, 0.2097, 0.8538], ["O", 0.248, 0.0865, 0.8272], ["O", 0.3893, 0.5195, 0.7681], ["O", 0.5799, 0.8174, 0.6203], ["O", 0.3862, 0.9786, 0.5469], ["Ba", 0.3642, 0.8173, 0.8571], ["O", 0.454, 0.9579, 0.8088], ["Ba", 0.7654, 0.5405, 0.8518], ["O", 0.8189, 0.9537, 0.9516], ["Ba", 0.3276, 0.3312, 0.741], ["O", 0.9293, 0.3417, 0.7345], ["O", 0.7574, 0.0235, 0.5461], ["O", 0.1584, 0.6121, 0.9784], ["O", 0.6363, 0.6175, 0.4043], ["O", 0.1016, 0.6121, 0.4152], ["Al", 0.4592, 0.9029, 0.9523], ["O", 0.1503, 0.8919, 0.8618], ["O", 0.5341, 0.1285, 0.5021], ["O", 0.6097, 0.6741, 0.4753], ["O", 0.236, 0.031, 0.6927], ["Al", 0.6395, 0.7959, 0.5024], ["O", 0.9608, 0.381, 0.4911], ["O", 0.8032, 0.7307, 0.7154], ["O", 0.4106, 0.9052, 0.6655], ["O", 0.0091, 0.7466, 0.7536], ["Ba", 0.7436, 0.4034, 0.7636], ["O", 0.9542, 0.2876, 0.9512], ["Ba", 0.3668, 0.4684, 0.8404], ["O", 0.5582, 0.3175, 0.9528], ["O", 0.9395, 0.4137, 0.4168], ["O", 0.9541, 0.4755, 0.904], ["Al", 0.4428, 0.0114, 0.5047], ["O", 0.3271, 0.9767, 0.9437], ["O", 0.9731, 0.559, 0.695], ["Al", 0.5132, 0.5914, 0.7823], ["Al", 0.494, 0.5658, 0.4769], ["Al", 0.8522, 0.815, 0.9433], ["Al", 0.8657, 0.3986, 0.4559], ["Ba", 0.109, 0.9993, 0.9197], ["Al", 0.6177, 0.6872, 0.9352], ["Ba", 0.1889, 0.4947, 0.4804], ["Ba", 0.0525, 0.1862, 0.4655], ["Ba", 0.5592, 0.1681, 0.8158], ["Ba", 0.5176, 0.0949, 0.7131], ["O", 0.5256, 0.5027, 0.5168], ["O", 0.0041, 0.0347, 0.8106], ["Ba", 0.9114, 0.2021, 0.8463], ["Ba", 0.4739, 0.7875, 0.4282], ["O", 0.3722, 0.6461, 0.4735], ["O", 0.314, 0.0252, 0.4778], ["O", 0.5909, 0.7629, 0.6913], ["O", 0.1047, 0.6128, 0.8084], ["O", 0.7996, 0.7329, 0.4309], ["Ba", 0.432, 0.2587, 0.4588], ["O", 0.532, 0.8923, 0.489], ["O", 0.181, 0.3339, 0.8408], ["Ba", 0.2264, 0.9146, 0.6242], ["O", 0.7555, 0.7267, 0.9256], ["O", 0.8954, 0.5696, 0.768], ["Ba", 0.5755, 0.9956, 0.5844], ["O", 0.1385, 0.0827, 0.6076], ["O", 0.982, 0.3297, 0.6631], ["O", 0.6811, 0.0893, 0.6436], ["O", 0.2815, 0.6142, 0.8845], ["Ba", 0.3824, 0.1892, 0.9287], ["Al", 0.4958, 0.7857, 0.6568], ["Ba", 0.7221, 0.0515, 0.4739], ["O", 0.9908, 0.7777, 0.951], ["Al", 0.6476, 0.4203, 0.9332], ["O", 0.6305, 0.8524, 0.7597], ["O", 0.7468, 0.3448, 0.9063], ["O", 0.2347, 0.3627, 0.6054], ["Al", 0.2016, 0.4846, 0.5805], ["O", 0.5844, 0.5487, 0.9194], ["O", 0.3946, 0.9044, 0.7423], ["O", 0.8686, 0.3686, 0.5634]]}, "structure_after_r2scan": {"lattice_angstrom": [[11.782, 0.0, 0.0], [0.0, 11.782, 0.0], [0.0, 0.0, 37.966]], "sites_fractional": [["Ga", 0.0286, 0.0071, 0.392], ["In", 0.2275, 0.2322, 0.3872], ["Ga", 0.0133, 0.4998, 0.3892], ["In", 0.2061, 0.7212, 0.3909], ["Ga", 0.5173, 0.0355, 0.3824], ["In", 0.748, 0.2307, 0.3963], ["Ga", 0.5265, 0.5049, 0.3923], ["In", 0.7483, 0.7361, 0.3795], ["As", 0.1152, 0.3724, 0.3476], ["As", 0.3861, 0.1433, 0.3463], ["As", 0.1095, 0.8678, 0.3488], ["As", 0.3837, 0.6244, 0.3551], ["As", 0.623, 0.3663, 0.3535], ["As", 0.8977, 0.1307, 0.3536], ["As", 0.6157, 0.8795, 0.3483], ["As", 0.8958, 0.6186, 0.3466], ["Ga", 0.9984, 0.2511, 0.3102], ["In", 0.2515, 0.9996, 0.3121], ["Ga", 0.9985, 0.7496, 0.3087], ["In", 0.2543, 0.5009, 0.3119], ["Ga", 0.5057, 0.2588, 0.3096], ["In", 0.7601, 0.007, 0.3123], ["Ga", 0.4971, 0.7492, 0.3117], ["In", 0.7486, 0.496, 0.3116], ["As", 0.1151, 0.125, 0.2715], ["As", 0.385, 0.375, 0.2715], ["As", 0.1151, 0.625, 0.2715], ["As", 0.385, 0.875, 0.2715], ["As", 0.6151, 0.125, 0.2715], ["As", 0.885, 0.375, 0.2715], ["As", 0.6151, 0.625, 0.2715], ["As", 0.885, 0.875, 0.2715], ["Ga", 0.0, 0.0, 0.2327], ["In", 0.25, 0.25, 0.2327], ["Ga", 0.0, 0.5, 0.2327], ["In", 0.25, 0.75, 0.2327], ["Ga", 0.5, 0.0, 0.2327], ["In", 0.75, 0.25, 0.2327], ["Ga", 0.5, 0.5, 0.2327], ["In", 0.75, 0.75, 0.2327], ["As", 0.1151, 0.375, 0.194], ["As", 0.385, 0.125, 0.194], ["As", 0.1151, 0.875, 0.194], ["As", 0.385, 0.625, 0.194], ["As", 0.6151, 0.375, 0.194], ["As", 0.885, 0.125, 0.194], ["As", 0.6151, 0.875, 0.194], ["As", 0.885, 0.625, 0.194], ["Ga", 0.0, 0.25, 0.1552], ["In", 0.25, 0.0, 0.1552], ["Ga", 0.0, 0.75, 0.1552], ["In", 0.25, 0.5, 0.1552], ["Ga", 0.5, 0.25, 0.1552], ["In", 0.75, 0.0, 0.1552], ["Ga", 0.5, 0.75, 0.1552], ["In", 0.75, 0.5, 0.1552], ["As", 0.1151, 0.125, 0.1164], ["As", 0.385, 0.375, 0.1164], ["As", 0.1151, 0.625, 0.1164], ["As", 0.385, 0.875, 0.1164], ["As", 0.6151, 0.125, 0.1164], ["As", 0.885, 0.375, 0.1164], ["As", 0.6151, 0.625, 0.1164], ["As", 0.885, 0.875, 0.1164], ["Ga", 0.9936, 0.9981, 0.0731], ["In", 0.2528, 0.2439, 0.0755], ["Ga", 0.9987, 0.4953, 0.077], ["In", 0.2452, 0.756, 0.0776], ["Ga", 0.4967, 0.0082, 0.0773], ["In", 0.7544, 0.2451, 0.0747], ["Ga", 0.4995, 0.4987, 0.0816], ["In", 0.7623, 0.7442, 0.0787], ["As", 0.0902, 0.3485, 0.0389], ["As", 0.4001, 0.1392, 0.0327], ["As", 0.1183, 0.8714, 0.0331], ["As", 0.377, 0.6113, 0.0455], ["As", 0.6128, 0.3904, 0.0405], ["As", 0.8689, 0.1128, 0.0294], ["As", 0.6192, 0.8732, 0.0451], ["As", 0.9013, 0.6319, 0.0357], ["Ga", 0.0144, 0.2106, 0.9897], ["In", 0.2613, 0.0022, 0.9987], ["Ga", 0.0484, 0.7132, 0.9926], ["In", 0.231, 0.4842, 0.0117], ["Ga", 0.4767, 0.3292, 0.9961], ["In", 0.7034, 0.9874, 0.9932], ["Ga", 0.5021, 0.7387, 0.0145], ["In", 0.7264, 0.5432, 0.0057], ["O", 0.8549, 0.3472, 0.8205], ["O", 0.141, 0.3792, 0.7103], ["Al", 0.7804, 0.8718, 0.5459], ["O", 0.173, 0.1601, 0.894], ["O", 0.3454, 0.3947, 0.9781], ["Al", 0.8624, 0.3856, 0.9317], ["Ba", 0.1994, 0.5617, 0.6649], ["Al", 0.1292, 0.9555, 0.8247], ["Ba", 0.0556, 0.9245, 0.735], ["O", 0.4423, 0.7005, 0.7961], ["Ba", 0.1282, 0.3777, 0.9049], ["Ba", 0.3518, 0.6103, 0.9431], ["Al", 0.9049, 0.6212, 0.7291], ["Al", 0.9867, 0.3295, 0.5356], ["Al", 0.7141, 0.6135, 0.4457], ["O", 0.9589, 0.9926, 0.4338], ["O", 0.8601, 0.9722, 0.7134], ["Ba", 0.8731, 0.4367, 0.6228], ["O", 0.7223, 0.0826, 0.8513], ["O", 0.4632, 0.281, 0.691], ["Al", 0.323, 0.997, 0.7885], ["O", 0.1266, 0.5911, 0.6031], ["Ba", 0.043, 0.3854, 0.7874], ["O", 0.2093, 0.761, 0.7013], ["Ba", 0.9812, 0.6498, 0.5561], ["O", 0.5682, 0.4874, 0.818], ["Ba", 0.2547, 0.1736, 0.5589], ["Al", 0.9925, 0.3824, 0.7022], ["O", 0.0479, 0.191, 0.5327], ["O", 0.5624, 0.9997, 0.9579], ["Al", 0.6503, 0.7102, 0.7322], ["O", 0.1373, 0.1238, 0.9768], ["O", 0.4154, 0.6212, 0.6499], ["O", 0.8928, 0.8448, 0.5741], ["Ba", 0.5488, 0.2562, 0.6297], ["O", 0.7623, 0.4509, 0.9614], ["Ba", 0.9828, 0.7831, 0.4576], ["Ba", 0.8039, 0.1628, 0.6977], ["Ba", 0.6935, 0.1137, 0.9119], ["O", 0.3235, 0.5072, 0.5607], ["O", 0.6012, 0.58, 0.7493], ["Ba", 0.2821, 0.7917, 0.5111], ["O", 0.7887, 0.2536, 0.4491], ["Ba", 0.1661, 0.2111, 0.6568], ["Ba", 0.0467, 0.6676, 0.8741], ["O", 0.7834, 0.833, 0.4995], ["Ba", 0.9302, 0.0875, 0.5803], ["Ba", 0.7879, 0.9569, 0.7808], ["Al", 0.4042, 0.3994, 0.5399], ["O", 0.3864, 0.2259, 0.8663], ["Ba", 0.2298, 0.6721, 0.7636], ["O", 0.4948, 0.4708, 0.4384], ["Al", 0.3041, 0.877, 0.7027], ["O", 0.3731, 0.1172, 0.7671], ["Ba", 0.6649, 0.2884, 0.5291], ["O", 0.7734, 0.4968, 0.4642], ["O", 0.2248, 0.2944, 0.4361], ["O", 0.8846, 0.6918, 0.8313], ["O", 0.0978, 0.6966, 0.5068], ["O", 0.4097, 0.9647, 0.4084], ["O", 0.6238, 0.1076, 0.4087], ["O", 0.4832, 0.3075, 0.5673], ["Al", 0.2807, 0.9746, 0.4309], ["O", 0.0847, 0.4357, 0.5489], ["O", 0.2352, 0.8305, 0.434], ["O", 0.1762, 0.0624, 0.4077], ["O", 0.2108, 0.8906, 0.7904], ["O", 0.6498, 0.7831, 0.5496], ["O", 0.3161, 0.3269, 0.5104], ["O", 0.6035, 0.661, 0.9836], ["Ba", 0.5424, 0.4953, 0.6876], ["Al", 0.4812, 0.8307, 0.7758], ["O", 0.4022, 0.8228, 0.9891], ["Ba", 0.536, 0.5924, 0.5906], ["Ba", 0.7508, 0.8565, 0.6638], ["O", 0.6601, 0.4417, 0.6332], ["O", 0.5015, 0.7788, 0.9247], ["Al", 0.9581, 0.6477, 0.7943], ["O", 0.6682, 0.1376, 0.7582], ["Al", 0.2456, 0.1864, 0.8535], ["O", 0.243, 0.0625, 0.8272], ["O", 0.3777, 0.4897, 0.7717], ["O", 0.5721, 0.7805, 0.6226], ["O", 0.3923, 0.9783, 0.5433], ["Ba", 0.3536, 0.7962, 0.8562], ["O", 0.4474, 0.9332, 0.8088], ["Ba", 0.7603, 0.5191, 0.8524], ["O", 0.8144, 0.9491, 0.9511], ["Ba", 0.3223, 0.3063, 0.7401], ["O", 0.9131, 0.317, 0.7354], ["O", 0.7442, 0.0171, 0.547], ["O", 0.1556, 0.6098, 0.9794], ["O", 0.6358, 0.6128, 0.4038], ["O", 0.0979, 0.6048, 0.414], ["Al", 0.4548, 0.8955, 0.9523], ["O", 0.1415, 0.8736, 0.8638], ["O", 0.5418, 0.1226, 0.4961], ["O", 0.6092, 0.6588, 0.4775], ["O", 0.2176, 0.9964, 0.6927], ["Al", 0.6387, 0.7844, 0.5035], ["O", 0.9614, 0.3636, 0.4902], ["O", 0.787, 0.6979, 0.715], ["O", 0.3913, 0.8715, 0.6646], ["O", 0.9939, 0.7201, 0.7538], ["Ba", 0.7336, 0.3751, 0.7678], ["O", 0.9526, 0.2798, 0.9503], ["Ba", 0.3635, 0.4435, 0.8421], ["O", 0.5512, 0.3075, 0.9535], ["O", 0.9358, 0.4006, 0.4155], ["O", 0.9439, 0.4683, 0.9037], ["Al", 0.4503, 0.0066, 0.5015], ["O", 0.323, 0.9695, 0.944], ["O", 0.9597, 0.5307, 0.6958], ["Al", 0.5029, 0.5641, 0.7838], ["Al", 0.4938, 0.5504, 0.4789], ["Al", 0.8461, 0.8094, 0.9441], ["Al", 0.864, 0.3852, 0.4556], ["Ba", 0.1026, 0.9832, 0.9213], ["Al", 0.6125, 0.6791, 0.9358], ["Ba", 0.1819, 0.4877, 0.4832], ["Ba", 0.0641, 0.1763, 0.4656], ["Ba", 0.5481, 0.1436, 0.815], ["Ba", 0.5133, 0.0656, 0.7124], ["O", 0.5175, 0.4623, 0.5147], ["O", 0.0003, 0.0096, 0.8099], ["Ba", 0.9142, 0.1746, 0.847], ["Ba", 0.4696, 0.7712, 0.4304], ["O", 0.3735, 0.6346, 0.4774], ["O", 0.3229, 0.0173, 0.4735], ["O", 0.5726, 0.7393, 0.6942], ["O", 0.0883, 0.5912, 0.8101], ["O", 0.7929, 0.7318, 0.4317], ["Ba", 0.4284, 0.2588, 0.4575], ["O", 0.5361, 0.8829, 0.4873], ["O", 0.1776, 0.3105, 0.8385], ["Ba", 0.1898, 0.8833, 0.6311], ["O", 0.7506, 0.7196, 0.9268], ["O", 0.8808, 0.5444, 0.7693], ["Ba", 0.5608, 0.9601, 0.5882], ["O", 0.1333, 0.0612, 0.6078], ["O", 0.9611, 0.3014, 0.6635], ["O", 0.6537, 0.0653, 0.6506], ["O", 0.2675, 0.5884, 0.8859], ["Ba", 0.3635, 0.1839, 0.9312], ["Al", 0.4813, 0.7541, 0.6582], ["Ba", 0.7268, 0.034, 0.4699], ["O", 0.9852, 0.7727, 0.9515], ["Al", 0.6418, 0.4104, 0.9345], ["O", 0.6216, 0.8239, 0.7615], ["O", 0.7395, 0.3354, 0.9071], ["O", 0.2134, 0.3554, 0.6105], ["Al", 0.1909, 0.4703, 0.5817], ["O", 0.5794, 0.5396, 0.9207], ["O", 0.3847, 0.8814, 0.7429], ["O", 0.8643, 0.3206, 0.5626]]}, "definitions": "The barrier for holes is the channel's valence edge less the insulator's, and that for electrons is the insulator's conduction edge less the channel's. By our own rule, the glass's valence edge passes over one filled level for every 20 anions, which in oxides usually puts it 0.2 to 0.7 eV under the highest, and with nitrogen can put it further. Its conduction edge passes over up to as many empty levels that are spread over fewer than ten atoms.", "run_times": ["r²SCAN and HSE06 on the channel's crystal in our DFT code (8 atoms): 279 s on 16 vCPUs (AMD EPYC).", "melt, quench and vibrations of the glass with PET-MAD, 6 runs (99 atoms): 1,309 to 2,111 s each on 4 vCPUs (AMD EPYC).", "r²SCAN relaxation of the glass in our DFT code, 6 runs (99 atoms): 98 to 584 s each on 16 vCPUs (AMD EPYC).", "levels of the glass in our DFT code, once with HSE06 and twice with dielectric-dependent PBE0, 6 runs (99 atoms): 202 to 371 s each on 16 vCPUs (AMD EPYC).", "melt and quench of the insulator on the channel with PET-MAD, 10 runs (243 atoms): 943 to 1,547 s each on 16 vCPUs (AMD EPYC).", "r²SCAN relaxation of the stack in our DFT code, 10 runs (243 atoms): 413 to 947 s each on 16 vCPUs (AMD EPYC, Intel Xeon)."]}